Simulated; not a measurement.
{"formula": "Tl2HfSnS5", "space_group": "Cmc2_1", "property": "Mössbauer parameters", "of": {"nucleus": "119Sn"}, "method": {"name": "r²SCAN+rVV10", "program": "dft", "known_error": "In our tests its isomer shifts missed 27 measured ones by 0.12 mm/s on average, and its splittings were typically a quarter off, and too large for tin(II)."}, "notes": ["The parameters are for atoms at rest. Velocities are for the γ ray of 23.87 keV. The splitting has the sign of eQVzz, for the excited level's tabulated quadrupole moment Q of −132 mb (Stone, IAEA, INDC(NDS)-0833, 2021).", "The isomer shift is against CaSnO₃ or SnO₂, from the density at the nucleus by a straight line that is fitted to the measured shifts of 27 sites. How well it ranks similar crystals hasn't been tested.", "Spin–orbit coupling is left out, which can move the gradients at and beside Tl, Hf and Sn. In our tests it moved some heavy elements' by next to nothing, and Bi's in Bi₂Se₃ by over half.", "The remaining notes are on the crystal's structure and ground state.", "Without spin–orbit coupling, a narrow gap in r²SCAN+rVV10 of a compound of Sb, Te, Hg or Tl can be too wide as well as too narrow."], "structure": {"cell": {"a": 3.766, "b": 17.974, "c": 13.831}, "sites": [["Tl", "4a", 0, 0.1252, 0], ["Tl", "4a", 0, 0.1403, 0.3512], ["Hf", "4a", 0, 0.2154, 0.6442], ["Sn", "4a", 0, 0.447, 0.2497], ["S", "4a", 0, 0.0482, 0.6356], ["S", "4a", 0, 0.2974, 0.0273], ["S", "4a", 0, 0.3122, 0.2766], ["S", "4a", 0, 0.3444, 0.6663], ["S", "4a", 0, 0.4902, 0.8947]], "relaxed_in": "r²SCAN+rVV10", "starting_structure": "a calculated one from the Alexandria database"}, "values": {"sites": {"Sn": {"isomer_shift_mm_per_s": 1.4, "quadrupole_splitting_mm_per_s": 1.27, "Vzz_1e21_V_per_m2": -15.3, "asymmetry": 0.12, "Vzz_axis": "towards a neighbouring S"}}}, "ground_state": {"method": "r²SCAN+rVV10", "program": "dft", "energy_above_hull_meV_per_atom": 59, "magnetic_order": "none"}, "notes_on_the_results": {"notes": ["By Löwdin's projections, Sn's valence shell holds 1.18 s and 1.97 p electrons, of which the p orbital along the axis of Vzz holds 0.69 electrons, and the two across it 0.64 each on average. These counts move charge from anions to cations, so they compare only between sites with like neighbours, and to about 0.03 electron. In our tests an imbalance of under 0.2 electron followed the gradient poorly. In a few test crystals an s electron was worth about +3.6 mm/s of shift, and a p electron −0.4."]}, "run_times": {"this_property": ["r²SCAN+rVV10 single point with electric field gradients (18 atoms, 120 k-points): 30 s on 16 vCPUs (Intel Xeon).", "r²SCAN+rVV10 single point (18 atoms, 120 k-points): 37 s on 16 vCPUs (AMD EPYC).", "Together these used 18 vCPU-minutes."]}}